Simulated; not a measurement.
{"formula": "Ni2Rh3Ir2", "space_group": "P-1", "property": "Bader charges", "method": {"name": "r²SCAN, with Bader's analysis of the density", "program": "our DFT code", "known_error": "In our tests on over 100 crystals, our DFT code's and VASP's mean charges of an element differed by 0.01 e in the median, and by about 0.3 e at most, in perchlorates, where our DFT code's match a calculation with all the electrons."}, "notes": ["A Bader charge is not an oxidation state: in a salt it's usually smaller, and in an alloy it also counts how the atoms share the space.", "Our own script averages the atoms' charges, and gives any maximum of the density on a bond between two like atoms of a non-metal or metalloid to those atoms.", "Electrons between the atoms, as in an electride, count as an atom's unless the density has a maximum there.", "The values leave out spin–orbit coupling."], "caution": "The crystal's structure or ground state is in some doubt; see the notes after the results.", "structure": {"cell": {"a": 4.559, "b": 4.558, "c": 4.621, "alpha": 99.61, "beta": 99.8, "gamma": 99.51}, "sites": [["Ni", "2i", 0.14, 0.5727, 0.288], ["Rh", "1a", 0, 0, 0], ["Rh", "2i", 0.4247, 0.7069, 0.8535], ["Ir", "2i", 0.2844, 0.1414, 0.5686]], "relaxed_in": "r²SCAN", "starting_structure": "a calculated one from the Alexandria database"}, "values": {"mean_charges_e": {"Ni": 0.24, "Rh": -0.02, "Ir": -0.21}, "mean_basin_volumes_Å3": {"Ni": 10.2, "Rh": 13.6, "Ir": 15.2}}, "ground_state": {"method": "r²SCAN", "program": "our DFT code", "energy_above_hull_meV_per_atom": 35, "magnetic_order": "ferromagnetic", "kind_of_order_is_decided_in_this_method": false}, "notes_on_the_results": {"notes": ["The remaining notes are on the crystal's structure and ground state.", "The magnetic order is undecided, since the lowest states are too close to rank with confidence. DFT often gives a metal weak moments that the real one lacks, so this one's may not be real."]}, "run_times": {"this_property": ["Our DFT code, r²SCAN single point with Bader charges (7 atoms, 1,152 k-points, spin-polarised): 2.4 min on 16 vCPUs (AMD EPYC)."]}}